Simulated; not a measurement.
{"formula": "RbTlTe5", "space_group": "Cm", "property": "effective masses", "method": {"name": "r²SCAN+rVV10 without spin–orbit coupling or phonons, as the bare bands' conductivity masses, averaged over each edge's carriers at 300 K", "program": "The DFT code and BoltzTraP2 26.3.1"}, "notes": ["A carrier's mass is the harmonic mean over directions.", "The distance to the next band is the least at one k-point, among the states within 0.1 eV of the edge.", "Spin–orbit coupling on its heavy atoms can change the masses markedly.", "Coordinates of k are in the reciprocal axes of the conventional cell.", "The remaining notes are on the crystal's structure and ground state.", "The ground state's two gaps alone don't show whether spin–orbit coupling has inverted the bands."], "caution": "Some of these results are doubtful; see the notes after them.", "values": {"electron_mass_mₑ": 0.15, "electron_masses_by_direction_mₑ": {"at 23° from [101]": 0.055, "across that direction": 0.94}, "electron_density_of_states_mass_mₑ": 0.61, "effective_density_of_conduction_states_at_300_K_per_cm3": 1.2e+19, "conduction_bottom_at": "near k = (0.45, 0, 0.27)", "distance_to_the_next_conduction_band_eV": 1.07, "hole_mass_mₑ": 0.34, "hole_masses_by_direction_mₑ": {"along b": 0.2, "at 4° from the normal to the ab plane": 0.44, "at 4° from a": 0.74}, "hole_density_of_states_mass_mₑ": 0.37, "effective_density_of_valence_states_at_300_K_per_cm3": 5.7e+18, "valence_top_at": "Γ", "distance_to_the_next_valence_band_eV": 0.87}, "structure": {"cell": {"a": 11.394, "b": 8.945, "c": 5.651, "beta": 116.57}, "sites": [["Rb", "2a", 0, 0, 0], ["Tl", "2a", 0.3806, 0, 0.7112], ["Te", "2a", 0.6846, 0, 0.3397], ["Te", "4b", 0.0832, 0.2588, 0.5833], ["Te", "4b", 0.278, 0.249, 0.1097]], "relaxed_in": "r²SCAN+rVV10", "starting_structure": "a calculated one from the Open Quantum Materials Database"}, "ground_state": {"method": "r²SCAN+rVV10", "program": "dft", "energy_above_hull_meV_per_atom": 9, "magnetic_order": "none"}, "notes_on_the_results": {"notes": ["The gap of these bands, 0.13 eV, is well under HSE06's with spin–orbit coupling, 0.37, so a light band's mass is probably too light.", "The remaining notes are on the crystal's structure and ground state.", "In r²SCAN+rVV10, a gap as narrow as this crystal's is often half the real one, or less."], "on_the_method": {"known_error": "These bands' gap is far from HSE06's, which our tests don't cover, and a light band's mass can then be off by a factor of two or more."}}, "run_times": {"this_property": ["r²SCAN+rVV10 single point with band energies, 6 runs (7 atoms, 96 k-points): from 7 s (bands at 60 k-points) to 20 s (bands at 320 k-points) on 16 vCPUs (AMD EPYC), summing to 86 s.", "r²SCAN+rVV10 single point with band energies (7 atoms, 96 k-points, bands at 1 k-point): 13 s on 4 vCPUs (AMD EPYC).", "BoltzTraP2, band interpolation and Boltzmann transport (7 atoms, 2 bands, 774 irreducible k-points): 31 s on 4 vCPUs (AMD EPYC).", "Together these used 26 vCPU-minutes."]}}